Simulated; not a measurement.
{"formula": "CaNiIn4", "space_group": "Pmma", "property": "orbital make-up of the electronic states", "method": {"name": "r²SCAN, with Löwdin's projections of the states", "program": "our DFT code", "known_error": "In our tests on 61 crystals, our DFT code and VASP agreed within 0.05 eV on a centre and 1 point on a share nine times in ten, but another choice of orbitals often changes a share by 10 to 60% of itself, and typically moves a centre by 0.1 eV, or by 0.3 for an early metal's d and 0.7 for a metal's p."}, "notes": ["Our DFT code projects the states on free atoms' orbitals, made orthogonal by Löwdin's method, and our own script averages over energy, so counts and shares are approximate.", "A shell's centre is the mean energy of the middle 80% of its filled states, over all its element's atoms, and its marks are the means around their 10% and 90% points. Its count includes its share of the bonds, so a formally empty shell has one too.", "Energies are from the Fermi level, and states are counted down to −12 eV, or −17 for In 5s and In 5p. A shell may have gaps between its marks, so its centre is a mean and needn't be a level. Weight in a distant band can pull a mark far out, and the centre too.", "Densities of states are of both spins, and are converged to about 5%, except beside narrow peaks and in dips. Those at the Fermi level are averaged over about 0.1 eV, so beside a steep edge they take in its tail.", "The rest of the states lies in shells that aren't named, such as most elements' outer s, or in no orbital, as between the atoms. Most metals' empty p shells aren't projected on, so their neighbours' counts and shares take in part of that weight.", "The empty d shell of Ca is projected on for the shares, and not for the counts.", "The d shell of Ca is wide enough to take in part of the neighbours' states, so its weight at the Fermi level can be too high.", "These states are calculated without spin–orbit coupling, which would split In 5p."], "caution": "The crystal's structure or ground state is in some doubt; see the notes after the results.", "values": {"filled_shells": {"Ni 3d": {"electrons_per_atom": 8.9, "centre_eV": -2.1, "lower_mark_eV": -3.0, "upper_mark_eV": -1.3}, "In 5s": {"electrons_per_atom": 1.2, "centre_eV": -5.82, "lower_mark_eV": -9.2, "upper_mark_eV": -2.1}, "In 5p": {"electrons_per_atom": 2.3, "centre_eV": -3.43, "lower_mark_eV": -7.8, "upper_mark_eV": -0.9}}, "states_at_the_fermi_level_per_eV_per_atom": 0.37, "mean_states_per_eV_per_atom_in_ranges_from_the_fermi_level": {"−1.5 to 0 eV": 0.43, "−0.3 to 0 eV": 0.33, "0 to 0.3 eV": 0.37, "0 to 1.5 eV": 0.48}, "shares_at_the_fermi_level_percent": {"In 5p": 36, "Ni 3d": 24, "In 5s": 22, "Ca 3d": 11, "the rest": 6}, "states_at_the_fermi_level_per_eV_per_atom_of_its_element": {"Ca 3d": 0.25, "Ni 3d": 0.54, "In 5s": 0.12, "In 5p": 0.2}}, "structure": {"cell": {"a": 8.449, "b": 4.27, "c": 7.473}, "sites": [["Ca", "2e", 0.25, 0, 0.3984], ["Ni", "2e", 0.25, 0, 0.8104], ["In", "2a", 0, 0, 0], ["In", "2f", 0.25, 0.5, 0.0678], ["In", "4j", 0.0698, 0.5, 0.6889]], "relaxed_in": "r²SCAN", "starting_structure": "a calculated one from the Alexandria database"}, "ground_state": {"method": "r²SCAN", "program": "our DFT code", "energy_above_hull_meV_per_atom": 59, "magnetic_order": "none"}, "notes_on_the_results": {"notes": ["Within 1.5 eV of the Fermi level the density of states, per eV and atom and averaged over about 0.1 eV, is highest (0.91) at the lower end of that range. Within 1.5 eV of the Fermi level it is lowest (0.19) at −0.40 eV.", "The remaining notes are on the crystal's structure and ground state.", "Another structure of this formula, a measured one (COD 1528112) in space group Cmcm, lies 45 meV per atom below the crystal."]}, "run_times": {"this_property": ["Our DFT code, r²SCAN single point with density of states, 2 runs (12 atoms, 200 k-points, 1,080-point k-mesh for the density of states): 20 to 35 s each on 16 vCPUs.", "Of these, the runs added for the analysis of the shells (methods run: r²SCAN) used 9.3 vCPU-minutes.", "Of these, the runs added for the analysis of the Fermi level (methods run: r²SCAN) used 5.3 vCPU-minutes.", "A calculation may also rest on runs that weren't added for it."]}}